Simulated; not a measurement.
{"material": "P-62m Pd₂Si(10-10) on Pm-3m HoHg(110)", "family": "joints between two conductors", "design": {"substrate": "HoHg", "film": "Pd2Si", "fit": 1}, "method": "One abrupt interface between two stoichiometric slabs in vacuum, at 0 K, with the film strained to the substrate. Indices are on the axes of each space group's standard setting. Each crystal was relaxed beforehand in r²SCAN+rVV10 in VASP. The learned potential PET-MAD ranked its faces and endings, and with D3 chose the arrangement, and but for magnetic metals and some other magnets set the film's thinning and inner displacements and each slab's far face, which DFT holds as they are. r²SCAN+rVV10 in our DFT code (PAW, 480 eV, dipole correction) relaxed up to 6 Å on each side of the interface, and the same atoms of each slab alone, for up to three pairs of endings. The values are those of the pair whose joined cell has the lowest energy in that DFT, once their unlike far faces are allowed for. The joined cells have the same atoms, and what one far face costs more than another is taken from single points of the same method, on slabs as wide as one repeat of the ending, which have those far faces, as the potential relaxed them, under the same top.", "check_against_measurements": {"summary": "The works were compared with published values for 30 pairs. The 6 pairs of solid elements, whose values rest on estimated surface energies, were 0.27 J/m² off (root mean square), but the 24 of a metal on a carbide, nitride or boride, mostly measured as liquid drops and then raised by 28% (the median by which the solid metals' calculated surface energies exceed their liquids' measured surface tensions), were 1.3 J/m² too high on average, and their differences hardly beat predicting none (1.15 against 1.26 J/m²). The work functions of 41 faces, nearly all of elements, were 0.31 eV off, and 0.11 eV too low on average. Works between other compounds, and the distance, are unchecked. About a fifth of the library was added after this comparison: most of its magnets, ordered alloys and semimetals, every crystal of over 24 atoms, and those with Pr, Nd or a noble gas.", "properties": {"work of separation": {"bar": "missed, with an error in a change of 1.18 J/m², against a bar of 0.45 and 1.44 for predicting no change", "least_change_taken_as_resolved": "1.45 J/m²"}, "contact potential": {"bar": "missed, with an error in a change of 0.41 eV, against a bar of 0.30 and 0.82 for predicting no change", "least_change_taken_as_resolved": "0.45 eV"}}}, "known_limit": "Where our DFT code holds a lanthanide's 4f shell in the core, it uses pslibrary's PAW files with an added f projector. That projector was set by agreement with VASP, so a repeat in VASP isn't wholly independent.", "warnings": ["The 4f electrons of Ho are held in the core, as for a trivalent atom, by pslibrary's PAW files with an added f projector that was set by agreement with VASP.", "Nothing tests how far the two crystals would react in time, or whether this interface could be grown. Other faces, endings or oxygen contents can give very different values."], "caution": "Some of these results are doubtful; see the notes after them.", "substrate": {"formula": "HoHg", "space_group": "Pm-3m", "lattice_lengths_A": [3.66, 3.66, 3.66], "face": "(110)", "cells_in_the_ending": 1, "outer_planes_before_relaxing": "HoHg, HoHg at 2.6 Å", "on_the_relaxed_bare_face": "each element's outermost atom lies at a depth of 0.0 Å for Ho and 0.1 Å for Hg", "bare_work_function_eV": 3.79}, "film": {"formula": "Pd2Si", "space_group": "P-62m", "lattice_lengths_A": [6.466, 6.466, 3.492], "face": "(10-10)", "cells_in_the_ending": 1, "outer_planes_before_relaxing": "Pd, Si at 0.3 Å, Pd at 0.7 Å, Pd₂Si at 2.2 Å", "on_the_relaxed_bare_face": "each element's outermost atom lies at a depth of 0.0 Å for Pd and 0.2 Å for Si", "note": "The lattice lengths are the unstrained crystal's, and the bare levels the strained film's.", "bare_work_function_eV": 4.73}, "fit": "5 cells of Pd₂Si(10-10) on 6 of HoHg(110), with [1-210] along [1-11], in 113.7 Å² and 195 atoms; the film is strained by +2.7% and −1.9% in the plane and −0.3% along its normal", "values": {"work_of_separation_J_per_m2": 2.71, "shortest_distance_across_A": 2.64, "contact_potential_eV": 0.94}, "standard_errors": {"work_of_separation_J_per_m2": 0.04, "contact_potential_eV": 0.03}, "definitions": {"work_of_separation_J_per_m2": "The energy to part the interface into two relaxed slabs, with the film still strained.", "shortest_distance_across_A": "The shortest distance between an atom of the substrate and one of the film.", "contact_potential_eV": "The film's work function less the substrate's, on the bare faces that join.", "standard_errors": "Rough allowances for tied endings, a field in a slab, charge in r²SCAN's bands or a semimetal's gap on the k-mesh. They aren't statistical, and leave out the method's own error."}, "search": ["the learned potential PET-MAD, with D3's dispersion, relaxed 30 placings of 3 pairs of endings, and has a work of separation of 2.85 J/m² for this one", "HoHg ends, before relaxing and in one cell of its face, in HoHg, HoHg at 2.6 Å", "Pd₂Si ends, before relaxing and in one cell of its face, in Pd, Si at 0.3 Å, Pd at 0.7 Å, Pd₂Si at 2.2 Å", "the potential has no spin, and was given Y in place of Ho"], "other_endings": null, "bonding": "shortest distance across 2.64 Å (Pd–Ho, the film's atom first); contacts within 1.17 times their covalent radii and 0.7 Å of both atoms' shortest: Pd–Ho 12.3 per nm² at 2.64–3.34 Å, Si–Hg 1.8 per nm² at 2.70–2.84 Å, Pd–Hg 7.9 per nm² at 2.72–3.11 Å, Si–Ho 6.2 per nm² at 2.75–3.39 Å", "structure": {"cell_A": [[3.66, 5.176, 0.0], [-14.64, 10.352, 0.0], [0.0, 0.0, 40.96]], "symbols": "Ho Hg Ho Hg Ho Hg Ho Hg Ho Hg Ho Hg Ho Hg Ho Hg Ho Hg Ho Hg Ho Hg Ho Hg Ho Hg Ho Hg Ho Hg Ho Hg Ho Hg Ho Hg Ho Hg Ho Hg Ho Hg Ho Hg Ho Hg Ho Hg Ho Hg Ho Hg Ho Hg Ho Hg Ho Hg Ho Hg Pd Si Pd Pd Pd Si Pd Si Pd Pd Si Pd Pd Pd Si Pd Si Pd Pd Si Pd Pd Pd Si Pd Si Pd Pd Si Pd Pd Pd Si Pd Si Pd Pd Si Pd Pd Pd Si Pd Si Pd Pd Si Pd Pd Pd Si Pd Si Pd Pd Si Pd Pd Pd Si Pd Si Pd Pd Si Pd Pd Pd Si Pd Si Pd Pd Si Pd Pd Pd Si Pd Si Pd Pd Si Pd Pd Pd Si Pd Si Pd Pd Si Pd Pd Pd Si Pd Si Pd Pd Si Pd Pd Pd Si Pd Si Pd Pd Si Pd Pd Pd Si Pd Si Pd Pd Si Pd Pd Pd Si Pd Si Pd Pd Si Pd Pd Pd Si Pd Si Pd", "substrate_atoms": 60, "positions_from_the_learned_potential_A": [[-10.98, 10.34, 6.54], [-9.15, 12.93, 6.52], [-10.98, 12.93, 9.18], [-9.15, 10.35, 9.15], [-10.98, 10.35, 11.81], [-9.15, 12.94, 11.81], [-10.98, 12.96, 14.48], [-9.05, 10.36, 14.45], [-10.71, 10.25, 17.08], [-9.3, 13.06, 17.06], [-3.66, 10.34, 6.54], [-5.49, 7.76, 6.52], [-7.32, 7.76, 9.18], [-5.49, 5.17, 9.15], [-7.32, 5.18, 11.81], [-5.49, 7.76, 11.81], [-7.28, 7.76, 14.29], [-5.54, 5.17, 14.5], [-3.67, 9.99, 17.3], [-5.85, 7.95, 16.93], [-7.32, 10.34, 6.54], [-9.15, 7.76, 6.52], [-7.32, 12.93, 9.18], [-5.49, 10.35, 9.15], [-7.32, 10.35, 11.81], [-9.15, 7.76, 11.81], [-7.35, 12.94, 14.42], [-5.53, 10.38, 14.63], [-7.21, 10.82, 17.6], [-8.91, 7.79, 16.7], [-3.66, 5.17, 6.54], [-1.83, 7.76, 6.52], [-3.66, 7.76, 9.18], [-1.83, 5.17, 9.15], [-3.66, 5.18, 11.81], [-1.83, 7.76, 11.81], [-3.67, 7.79, 14.39], [-1.88, 5.15, 14.47], [-3.82, 5.62, 17.13], [-1.59, 7.77, 17.08], [-10.98, 15.52, 6.54], [-12.81, 12.93, 6.52], [0.0, 2.58, 9.18], [-12.81, 10.35, 9.15], [0.0, 0.0, 11.81], [1.83, 2.59, 11.81], [0.0, 2.6, 14.45], [-12.76, 10.4, 14.47], [-0.04, 0.16, 17.01], [-12.65, 12.91, 17.1], [-0.0, 5.17, 6.54], [-1.83, 2.58, 6.52], [0.0, 7.76, 9.18], [1.83, 5.17, 9.15], [0.0, 5.18, 11.81], [-1.83, 2.59, 11.81], [-0.05, 7.75, 14.47], [1.8, 5.17, 14.41], [-0.09, 4.95, 17.21], [-2.06, 2.6, 16.97], [-3.09, 4.44, 34.44], [-5.45, 4.2, 34.2], [-3.16, 7.44, 33.96], [-0.71, 7.8, 32.51], [-4.55, 5.48, 32.33], [-2.14, 5.79, 32.51], [-3.1, 7.52, 30.99], [-5.43, 4.24, 30.56], [-2.82, 4.82, 30.2], [-1.01, 7.37, 29.08], [-3.58, 6.86, 28.75], [-4.93, 4.94, 28.35], [-2.5, 5.26, 26.88], [-2.71, 8.07, 26.88], [-3.95, 3.22, 26.88], [-4.93, 4.94, 25.41], [-3.58, 6.86, 25.02], [-1.02, 7.37, 24.68], [-2.85, 4.8, 23.56], [-5.45, 4.29, 23.18], [-3.07, 7.53, 22.76], [-0.68, 7.83, 21.24], [-4.49, 5.46, 21.36], [-2.12, 5.81, 21.28], [-3.14, 7.42, 19.63], [-5.3, 4.17, 19.43], [-2.8, 4.42, 19.31], [-6.02, 6.51, 34.44], [-8.38, 6.27, 34.2], [-6.09, 9.51, 33.96], [-3.64, 9.87, 32.51], [-7.48, 7.55, 32.33], [-5.06, 7.86, 32.51], [-6.03, 9.6, 30.99], [-8.36, 6.31, 30.56], [-5.75, 6.89, 30.2], [-3.94, 9.45, 29.08], [-6.51, 8.93, 28.75], [-7.86, 7.01, 28.35], [-5.43, 7.33, 26.88], [-5.64, 10.14, 26.88], [-6.87, 5.29, 26.88], [-7.86, 7.01, 25.41], [-6.51, 8.93, 25.02], [-3.94, 9.44, 24.68], [-5.75, 6.89, 23.53], [-8.36, 6.34, 23.18], [-6.03, 9.62, 22.71], [-3.57, 9.87, 21.22], [-7.47, 7.57, 21.37], [-5.01, 7.84, 21.29], [-5.96, 9.41, 19.67], [-8.41, 6.36, 19.49], [-5.94, 6.53, 19.26], [-8.95, 8.58, 34.44], [-11.31, 8.34, 34.2], [-9.02, 11.58, 33.96], [-6.57, 11.94, 32.51], [-10.4, 9.62, 32.33], [-7.99, 9.93, 32.51], [-8.96, 11.67, 30.99], [-11.28, 8.38, 30.56], [-8.68, 8.96, 30.2], [-6.87, 11.52, 29.08], [-9.43, 11.0, 28.75], [-10.79, 9.08, 28.35], [-8.36, 9.4, 26.88], [-8.57, 12.21, 26.88], [-9.8, 7.37, 26.88], [-10.79, 9.08, 25.41], [-9.43, 11.0, 25.02], [-6.87, 11.52, 24.68], [-8.68, 8.94, 23.53], [-11.25, 8.37, 23.19], [-8.94, 11.65, 22.73], [-6.61, 11.94, 21.13], [-10.43, 9.63, 21.38], [-7.99, 9.96, 21.18], [-9.19, 11.62, 19.63], [-11.41, 8.39, 19.45], [-8.94, 8.76, 19.24], [-11.87, 10.65, 34.44], [-14.24, 10.41, 34.2], [-11.95, 13.65, 33.96], [-9.5, 14.01, 32.51], [-13.33, 11.69, 32.33], [-10.92, 12.0, 32.51], [-11.89, 13.74, 30.99], [-14.21, 10.45, 30.56], [-11.61, 11.03, 30.2], [-9.8, 13.59, 29.08], [-12.36, 13.07, 28.75], [-13.71, 11.15, 28.35], [-11.28, 11.47, 26.88], [-11.5, 14.28, 26.88], [-12.73, 9.44, 26.88], [-13.71, 11.15, 25.41], [-12.36, 13.07, 25.02], [-9.8, 13.59, 24.68], [-11.59, 11.01, 23.58], [-14.21, 10.42, 23.26], [-11.86, 13.71, 22.78], [-9.5, 14.01, 21.33], [-13.39, 11.75, 21.53], [-10.96, 12.01, 21.3], [-12.0, 13.68, 19.76], [-14.36, 10.45, 19.79], [-12.04, 10.77, 19.35], [-0.16, 2.37, 34.44], [-2.52, 2.13, 34.2], [-0.24, 5.37, 33.96], [2.22, 5.73, 32.51], [-1.62, 3.41, 32.33], [0.79, 3.72, 32.51], [-0.18, 5.45, 30.99], [-2.5, 2.17, 30.56], [0.11, 2.75, 30.2], [1.91, 5.3, 29.08], [-0.65, 4.79, 28.75], [-2.0, 2.87, 28.35], [0.43, 3.19, 26.88], [0.21, 6.0, 26.88], [-1.02, 1.15, 26.88], [-2.0, 2.87, 25.41], [-0.65, 4.79, 25.02], [1.91, 5.3, 24.68], [0.14, 2.81, 23.67], [-2.56, 2.21, 23.24], [-0.22, 5.48, 22.79], [2.22, 5.74, 21.48], [-1.55, 3.36, 21.49], [0.82, 3.73, 21.36], [-0.16, 5.35, 19.89], [-2.42, 2.04, 19.59], [-0.1, 2.5, 19.21]], "relaxed_positions_A": [[-10.98, 10.34, 6.54], [-9.15, 12.93, 6.52], [-10.98, 12.93, 9.18], [-9.15, 10.35, 9.15], [-10.98, 10.35, 11.81], [-9.15, 12.94, 11.81], [-10.98, 12.97, 14.44], [-9.05, 10.35, 14.42], [-10.71, 10.25, 16.98], [-9.27, 13.04, 16.95], [-3.66, 10.34, 6.54], [-5.49, 7.76, 6.52], [-7.32, 7.76, 9.18], [-5.49, 5.17, 9.15], [-7.32, 5.18, 11.81], [-5.49, 7.76, 11.81], [-7.28, 7.79, 14.26], [-5.53, 5.17, 14.45], [-3.69, 10.06, 17.17], [-5.83, 7.96, 16.83], [-7.32, 10.34, 6.54], [-9.15, 7.76, 6.52], [-7.32, 12.93, 9.18], [-5.49, 10.35, 9.15], [-7.32, 10.35, 11.81], [-9.15, 7.76, 11.81], [-7.38, 12.93, 14.37], [-5.51, 10.41, 14.52], [-7.26, 10.7, 17.56], [-8.98, 7.72, 16.61], [-3.66, 5.17, 6.54], [-1.83, 7.76, 6.52], [-3.66, 7.76, 9.18], [-1.83, 5.17, 9.15], [-3.66, 5.18, 11.81], [-1.83, 7.76, 11.81], [-3.66, 7.79, 14.37], [-1.87, 5.17, 14.43], [-3.84, 5.63, 17.1], [-1.6, 7.8, 16.99], [-10.98, 15.52, 6.54], [-12.81, 12.93, 6.52], [0.0, 2.58, 9.18], [-12.81, 10.35, 9.15], [0.0, 0.0, 11.81], [1.83, 2.59, 11.81], [-0.01, 2.6, 14.42], [-12.75, 10.41, 14.41], [-0.01, 0.12, 16.94], [-12.66, 12.89, 17.01], [-0.0, 5.17, 6.54], [-1.83, 2.58, 6.52], [0.0, 7.76, 9.18], [1.83, 5.17, 9.15], [0.0, 5.18, 11.81], [-1.83, 2.59, 11.81], [-0.03, 7.77, 14.41], [1.76, 5.17, 14.4], [-0.07, 5.0, 17.16], [-2.01, 2.64, 16.86], [-3.09, 4.43, 34.35], [-5.45, 4.19, 34.12], [-3.16, 7.42, 33.87], [-0.71, 7.78, 32.42], [-4.55, 5.47, 32.25], [-2.14, 5.77, 32.43], [-3.1, 7.51, 30.91], [-5.43, 4.23, 30.47], [-2.82, 4.8, 30.12], [-1.01, 7.36, 29.0], [-3.58, 6.84, 28.67], [-4.93, 4.93, 28.27], [-2.5, 5.25, 26.8], [-2.71, 8.06, 26.8], [-3.94, 3.21, 26.8], [-4.93, 4.93, 25.33], [-3.58, 6.84, 24.93], [-1.01, 7.36, 24.6], [-2.83, 4.8, 23.46], [-5.42, 4.26, 23.11], [-3.07, 7.52, 22.67], [-0.71, 7.81, 21.12], [-4.51, 5.44, 21.28], [-2.14, 5.79, 21.2], [-3.16, 7.41, 19.56], [-5.37, 4.16, 19.37], [-2.85, 4.41, 19.22], [-6.02, 6.5, 34.35], [-8.38, 6.26, 34.12], [-6.09, 9.49, 33.87], [-3.64, 9.85, 32.42], [-7.48, 7.54, 32.25], [-5.06, 7.84, 32.43], [-6.03, 9.58, 30.91], [-8.35, 6.3, 30.47], [-5.75, 6.87, 30.12], [-3.94, 9.43, 29.0], [-6.5, 8.91, 28.67], [-7.86, 7.0, 28.27], [-5.43, 7.32, 26.8], [-5.64, 10.13, 26.8], [-6.87, 5.28, 26.8], [-7.86, 7.0, 25.33], [-6.5, 8.91, 24.93], [-3.94, 9.43, 24.6], [-5.74, 6.9, 23.44], [-8.33, 6.33, 23.09], [-6.03, 9.63, 22.62], [-3.56, 9.86, 21.19], [-7.48, 7.56, 21.27], [-5.01, 7.83, 21.21], [-5.91, 9.4, 19.58], [-8.41, 6.34, 19.41], [-5.94, 6.5, 19.15], [-8.94, 8.57, 34.35], [-11.31, 8.33, 34.12], [-9.02, 11.57, 33.87], [-6.57, 11.92, 32.42], [-10.4, 9.61, 32.25], [-7.99, 9.91, 32.43], [-8.96, 11.65, 30.91], [-11.28, 8.37, 30.47], [-8.68, 8.94, 30.12], [-6.87, 11.5, 29.0], [-9.43, 10.98, 28.67], [-10.78, 9.07, 28.27], [-8.35, 9.39, 26.8], [-8.57, 12.2, 26.8], [-9.8, 7.35, 26.8], [-10.78, 9.07, 25.33], [-9.43, 10.98, 24.93], [-6.87, 11.5, 24.6], [-8.67, 8.95, 23.44], [-11.24, 8.36, 23.12], [-8.92, 11.64, 22.64], [-6.61, 11.93, 21.03], [-10.42, 9.61, 21.29], [-7.98, 9.95, 21.06], [-9.19, 11.63, 19.54], [-11.39, 8.36, 19.36], [-8.95, 8.74, 19.14], [-11.87, 10.64, 34.35], [-14.24, 10.4, 34.12], [-11.95, 13.64, 33.87], [-9.5, 14.0, 32.42], [-13.33, 11.68, 32.25], [-10.92, 11.98, 32.43], [-11.89, 13.72, 30.91], [-14.21, 10.44, 30.47], [-11.6, 11.01, 30.12], [-9.8, 13.57, 29.0], [-12.36, 13.05, 28.67], [-13.71, 11.14, 28.27], [-11.28, 11.46, 26.8], [-11.5, 14.27, 26.8], [-12.73, 9.42, 26.8], [-13.71, 11.14, 25.33], [-12.36, 13.05, 24.93], [-9.8, 13.57, 24.6], [-11.57, 11.03, 23.48], [-14.21, 10.43, 23.17], [-11.88, 13.72, 22.69], [-9.5, 14.01, 21.28], [-13.39, 11.72, 21.41], [-10.94, 11.99, 21.23], [-11.97, 13.64, 19.66], [-14.32, 10.4, 19.67], [-12.0, 10.72, 19.26], [-0.16, 2.36, 34.35], [-2.52, 2.12, 34.12], [-0.23, 5.35, 33.87], [2.22, 5.71, 32.42], [-1.62, 3.4, 32.25], [0.79, 3.7, 32.43], [-0.17, 5.44, 30.91], [-2.5, 2.16, 30.47], [0.11, 2.73, 30.12], [1.92, 5.29, 29.0], [-0.65, 4.77, 28.67], [-2.0, 2.86, 28.27], [0.43, 3.18, 26.8], [0.22, 5.99, 26.8], [-1.02, 1.14, 26.8], [-2.0, 2.86, 25.33], [-0.65, 4.77, 24.93], [1.91, 5.29, 24.6], [0.15, 2.81, 23.55], [-2.54, 2.19, 23.15], [-0.2, 5.47, 22.69], [2.22, 5.72, 21.32], [-1.57, 3.34, 21.37], [0.81, 3.7, 21.23], [-0.21, 5.33, 19.81], [-2.45, 2.01, 19.45], [-0.1, 2.48, 19.08]], "largest_force_eV_per_A": 0.024}, "notes_on_the_results": {"warnings": ["The comparison with measurements ranked the pairs of endings by their works of separation less the learned potential's costs of cutting their faces, and wasn't repeated with this ranking.", "Another pair of endings ties with the first in this ranking, so its values could have come first."], "why_null": "Values of other_endings that aren't known to be sound are left out."}, "run_times": ["structure search with the learned potential PET-MAD and D3 (195 atoms): 223 s on 16 vCPUs (Intel Xeon).", "r²SCAN+rVV10 relaxation of a slab in our DFT code, 8 runs (60 to 195 atoms): 240 to 4,061 s each on 16 vCPUs (AMD EPYC, Intel Xeon).", "r²SCAN+rVV10 single point of a slab in our DFT code, 3 runs (195 atoms): 378 to 450 s each on 60 vCPUs (AMD EPYC, Intel Xeon).", "r²SCAN+rVV10 single point of a slab in our DFT code, 4 runs (60 to 135 atoms): 104 to 330 s each on 16 vCPUs (AMD EPYC, Intel Xeon).", "r²SCAN+rVV10 single points of two or three slabs that differ in their far faces, for the ranking, in our DFT code, 2 runs (27 to 36 atoms): 286 to 392 s each on 16 vCPUs (Intel Xeon)."]}